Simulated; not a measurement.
{"formula": "V2(SO4)3", "space_group": "C2/c", "property": "magnetic ground state among collinear orders", "method": {"name": "r²SCAN+U (U = 1 eV on V)", "program": "dft", "known_error": "On oxides and halides with a U in our tests, it told rightly whether a magnet has a net moment or is an antiferromagnet in 158 of 184, missed measured ordered moments by 0.3 μB on average, and gave an order to 10 of 11 that really have none. Its competing phases and elements may have used any of our builds. Put on one zero, their energies agreed within 0.13 meV per atom in nine of ten, but about one magnetic run in fifty ended in another state."}, "notes": ["The moments are spins alone, and a site's is that within a sphere whose radius is about 0.4 of its atom's shortest bond.", "In our tests on oxides, the gap in r²SCAN with a U missed measured ones by 0.5 eV on average, and was about as often too wide as too narrow."], "caution": "Some of these results are doubtful; see the notes after them.", "structure": {"cell": {"a": 12.728, "b": 7.934, "c": 8.643, "beta": 113.5}, "sites": [["V", "8f", 0.127, 0.2421, 0.0194], ["S", "4e", 0, 0.4408, 0.25], ["S", "8f", 0.1438, 0.135, 0.6644], ["O", "8f", 0.0198, 0.125, 0.6181], ["O", "8f", 0.0681, 0.3335, 0.1861], ["O", "8f", 0.0789, 0.4527, 0.8866], ["O", "8f", 0.1858, 0.0367, 0.1485], ["O", "8f", 0.1787, 0.2616, 0.5795], ["O", "8f", 0.2, 0.1682, 0.8584]], "relaxed_in": "r²SCAN+U (U = 1 eV on V)", "starting_structure": "a calculated one from the Alexandria database"}, "values": {"magnetic_order": "ferromagnetic", "kind_of_order_is_decided_in_this_method": true, "net_moment_μB_per_formula_unit": 4.0, "magnetisation_T": 0.23, "site_moments_μB": {"V": 1.55}, "list_of_orders": [{"order": "parallel spins", "energy_meV_per_magnetic_atom": 0}, {"order": "spins opposed in all of the V–V pairs at 3.28 Å, none at 4.49 Å and none at 4.95 Å", "energy_meV_per_magnetic_atom": 1.0}, {"order": "spins opposed in all of the V–V pairs at 3.28 Å, none at 4.49 Å and all at 4.95 Å", "energy_meV_per_magnetic_atom": 2.1}, {"order": "spins opposed in half of the V–V pairs at 3.28 Å, none at 4.49 Å and none at 4.95 Å", "energy_meV_per_magnetic_atom": 2.1}]}, "ground_state": {"method": "r²SCAN+U", "program": "dft", "energy_above_hull_meV_per_atom": 59}, "notes_on_the_results": {"notes": ["By their coarse meshes of k-points, the list's energies can be several meV off.", "The crystal lies 59 meV per atom above another structure of this formula, one from the Materials Project in space group P2_1/c.", "This is the lowest state found from 11 collinear starts. The list's distances and energies, per V, are from rougher runs with fewer k-points, on the structure relaxed from parallel spins. With the full k-points, and relaxed only where that promised a gain, the best other state lies 1.0 meV per V higher. The list leaves out further states, from +2.2 up.", "The electrons with a U may settle in several states, and this is the lowest that a search found in this cell."]}}